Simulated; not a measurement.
{"series": "Cl atoms in place of O in amorphous In–Ga–Zn oxide (In:Ga:Zn = 2:3:1)", "what_changes": "the site, named by the metals about the O that was taken out", "about": "These values are gathered from the members' own records, and the series may have further members that aren't given here. A pair of members is compared in the methods that have both. The methods disagree on it if two put it in opposite orders, each by more than any stated margin, and it's otherwise too close to tell if one is within that margin. Signs are counted likewise. A percentage is null where the mean size is within the margin. Agreement between methods doesn't show that they're right.", "quantities": [{"quantity": "the level (+1/−1) from the conduction edge, in eV", "methods_and_checks": ["Plane-wave PAW DFT in our DFT code, in periodic amorphous cells of about 72 metal atoms that a learned potential quenched and r²SCAN relaxed. r²SCAN found the structures, and the hybrids are single points there. DD-PBE0 has 1/ε∞ of exact exchange, and HISS is a double range-separated hybrid. Each site is an O that was chosen at random, apart from its cell's others. \"HSE06, relaxed\" is no single point, but has each structure converged again in HSE06. At each charge DFT relaxed starting structures about the site. Where a first round of those gave a form of the wanted sort, with an even number of electrons, a learned potential proposed more. The lowest form of that sort was taken, which needn't be the lowest in the cell. Where hops were searched, it then settled, step by step, into any lower minimum that it reaches with its charge kept, either over less than 0.2 eV or, if that minimum is no hop away, by a way no higher than its lowest hop. The film wasn't annealed about it. At +1 it's the ion Cl⁻ at the chosen O's site, or within 2.5 Å of it. At −1, r²SCAN searched for a form that traps two further electrons on metals, of which one lies within 4.2 Å of that site or of the ion. Where there is none, or the level (+1/−1) lies over the conduction edge, it's a shallow donor as far as this search shows, and any such trap is at most metastable. Its starts had the ion at or beside its site, so that form and level are for an ion that has had no time to diffuse away. Parting into a neutral vacancy and a distant ion is often lower, and is estimated apart, where both were calculated. That adds the vacancy's formation energy to that of the added ion that is its cell's lowest in r²SCAN, with no interaction or barrier. Charge 0 wasn't searched, since all three traps of one electron that we tested gave it to the band in a larger cell. A formation energy has the Fermi level at the same method's conduction edge, counts Cl from ½Cl₂ and O from ½O₂ at rest, and has Kumagai and Oba's correction for a charge's images. A level (q/q′) is the Fermi level at which those charges' lowest forms tie. Unless they say otherwise, levels are counted from the same method's conduction edge in the perfect cell, with its atoms at rest, so a positive one is in the band. The valence edge is that cell's highest filled level, and a level under it means that the holes would rather be in the band. Two charges' forms may lie at different places, and what is calculated from both then includes the energy of that move. A site that has no such form, as one that traps nothing, has no value. At 30 sites of ten such defects in three compositions, r²SCAN's search was repeated with up to twice the starts and other random shakes. Of their 55 forms, 51 kept their energy within 0.05 eV. The other four differed by 0.3 to 0.5 eV (20 to 35% of r²SCAN's mean gap), two each way, so a search can miss a lower form. The two that fell were among the five traps beside F or Cl, so the level (+1/−1) may well be too high, there by 0.15 eV. In cells four times as large, relaxed again in r²SCAN at the lower cutoff and with no new search, 55 formation energies moved by 0.13 eV, and 39 levels by 0.12 (root mean squares; both about 9% of that gap). Those of charged added O, of two holes and of two trapped electrons moved by up to 0.5. At the same structures, 16 r²SCAN levels differed in VASP by 0.04 eV, and 47 formation energies by 0.08 (root mean squares; 3 and 6% of that gap). At 15 sites this defect's formation energy at +1 was higher there, by 0.13 eV (9%) on average, for a reason that we haven't traced. From each method's conduction edge, 27 two-electron levels of added O, and of N, F or Cl in an O's place, lay on average 0.60 eV higher in r²SCAN than in the RPA with G₀W₀'s edge, and 0.42 higher in HSE06 (20 and 14% of G₀W₀'s gap). DD-PBE0's and HISS's differed from the RPA's by 2 and 4% of it (root mean squares). No energy or level of this defect in an amorphous film was compared with a measurement, so those and their trends with composition are unchecked. In crystals, the enthalpies of making ZnCl₂, GaCl₃ and InCl₃ from their metals' oxides and Cl₂, with O₂ given off, were compared with measured ones, at 298 K and with r²SCAN's harmonic modes. HSE06's were 0.06 eV off for each Cl (a root mean square; 25% of these small enthalpies), within our bar of 0.2 eV, r²SCAN's 28%, DD-PBE0's 24% and HISS's 9%. HSE06's changes between metals were off by 12% of the measured changes, within our bar of 50%. None has dispersion, which would lower these open crystals, so errors may cancel there. HSE06's gap of amorphous InGaZnO₄ is 21% under measured ones, and DD-PBE0's and HISS's are 8 to 9% over."], "members": [{"member": "cell 1, site 82 (In2GaZn)", "note": "Its charges' forms lie 2.9 Å apart.", "r²SCAN": 0.48, "HSE06": 0.4, "DD-PBE0": 0.01, "HISS": 0.26}, {"member": "cell 2, site 93 (InGa2)", "note": "One of its forms is shallow in r²SCAN.", "HSE06": 1.21, "DD-PBE0": 0.82, "HISS": 1.05, "HSE06, relaxed": 1.17}, {"member": "cell 3, site 127 (InGa2Zn)", "note": "A form of it settled lower while its hops were searched. One of its forms is shallow in r²SCAN.", "HSE06": 0.79, "DD-PBE0": 0.41, "HISS": 0.63, "HSE06, relaxed": 0.73}, {"member": "cell 4, site 168 (In2Ga)", "note": "Its charges' forms lie 2.8 Å apart.", "r²SCAN": 0.21, "HSE06": 0.03, "DD-PBE0": -0.37, "HISS": -0.2, "HSE06, relaxed": -0.01}, {"member": "cell 5, site 104 (In2Ga2)", "note": "One of its forms is shallow in r²SCAN.", "r²SCAN": 1.0, "HSE06": 0.8, "DD-PBE0": 0.4, "HISS": 0.54, "HSE06, relaxed": 0.77}, {"member": "cell 6, site 72 (InGa2)", "note": "Its charges' forms lie 2.2 Å apart.", "r²SCAN": 0.49, "HSE06": 0.35, "DD-PBE0": -0.06, "HISS": 0.07, "HSE06, relaxed": 0.31}, {"member": "cell 7, site 124 (InGa2)", "note": "Its charges' forms lie 2.7 Å apart. A form of it settled lower while its hops were searched.", "r²SCAN": 0.69, "HSE06": 0.48, "DD-PBE0": 0.06, "HISS": 0.16, "HSE06, relaxed": 0.42}, {"member": "cell 8, site 137 (In2Ga2)", "note": "One of its forms is shallow in r²SCAN.", "HSE06": 0.08, "DD-PBE0": -0.35, "HISS": -0.27, "HSE06, relaxed": 0.03}]}, {"quantity": "the formation energy at charge +1, in eV", "methods_and_checks": ["Plane-wave PAW DFT in our DFT code, in periodic amorphous cells of about 72 metal atoms that a learned potential quenched and r²SCAN relaxed. r²SCAN found the structures, and the hybrids are single points there. DD-PBE0 has 1/ε∞ of exact exchange, and HISS is a double range-separated hybrid. Each site is an O that was chosen at random, apart from its cell's others. \"HSE06, relaxed\" is no single point, but has each structure converged again in HSE06. At each charge DFT relaxed starting structures about the site. Where a first round of those gave a form of the wanted sort, with an even number of electrons, a learned potential proposed more. The lowest form of that sort was taken, which needn't be the lowest in the cell. Where hops were searched, it then settled, step by step, into any lower minimum that it reaches with its charge kept, either over less than 0.2 eV or, if that minimum is no hop away, by a way no higher than its lowest hop. The film wasn't annealed about it. At +1 it's the ion Cl⁻ at the chosen O's site, or within 2.5 Å of it. At −1, r²SCAN searched for a form that traps two further electrons on metals, of which one lies within 4.2 Å of that site or of the ion. Where there is none, or the level (+1/−1) lies over the conduction edge, it's a shallow donor as far as this search shows, and any such trap is at most metastable. Its starts had the ion at or beside its site, so that form and level are for an ion that has had no time to diffuse away. Parting into a neutral vacancy and a distant ion is often lower, and is estimated apart, where both were calculated. That adds the vacancy's formation energy to that of the added ion that is its cell's lowest in r²SCAN, with no interaction or barrier. Charge 0 wasn't searched, since all three traps of one electron that we tested gave it to the band in a larger cell. A formation energy has the Fermi level at the same method's conduction edge, counts Cl from ½Cl₂ and O from ½O₂ at rest, and has Kumagai and Oba's correction for a charge's images. A level (q/q′) is the Fermi level at which those charges' lowest forms tie. Unless they say otherwise, levels are counted from the same method's conduction edge in the perfect cell, with its atoms at rest, so a positive one is in the band. The valence edge is that cell's highest filled level, and a level under it means that the holes would rather be in the band. Two charges' forms may lie at different places, and what is calculated from both then includes the energy of that move. A site that has no such form, as one that traps nothing, has no value. At 30 sites of ten such defects in three compositions, r²SCAN's search was repeated with up to twice the starts and other random shakes. Of their 55 forms, 51 kept their energy within 0.05 eV. The other four differed by 0.3 to 0.5 eV (20 to 35% of r²SCAN's mean gap), two each way, so a search can miss a lower form. The two that fell were among the five traps beside F or Cl, so the level (+1/−1) may well be too high, there by 0.15 eV. In cells four times as large, relaxed again in r²SCAN at the lower cutoff and with no new search, 55 formation energies moved by 0.13 eV, and 39 levels by 0.12 (root mean squares; both about 9% of that gap). Those of charged added O, of two holes and of two trapped electrons moved by up to 0.5. At the same structures, 16 r²SCAN levels differed in VASP by 0.04 eV, and 47 formation energies by 0.08 (root mean squares; 3 and 6% of that gap). At 15 sites this defect's formation energy at +1 was higher there, by 0.13 eV (9%) on average, for a reason that we haven't traced. From each method's conduction edge, 27 two-electron levels of added O, and of N, F or Cl in an O's place, lay on average 0.60 eV higher in r²SCAN than in the RPA with G₀W₀'s edge, and 0.42 higher in HSE06 (20 and 14% of G₀W₀'s gap). DD-PBE0's and HISS's differed from the RPA's by 2 and 4% of it (root mean squares). No energy or level of this defect in an amorphous film was compared with a measurement, so those and their trends with composition are unchecked. In crystals, the enthalpies of making ZnCl₂, GaCl₃ and InCl₃ from their metals' oxides and Cl₂, with O₂ given off, were compared with measured ones, at 298 K and with r²SCAN's harmonic modes. HSE06's were 0.06 eV off for each Cl (a root mean square; 25% of these small enthalpies), within our bar of 0.2 eV, r²SCAN's 28%, DD-PBE0's 24% and HISS's 9%. HSE06's changes between metals were off by 12% of the measured changes, within our bar of 50%. None has dispersion, which would lower these open crystals, so errors may cancel there. HSE06's gap of amorphous InGaZnO₄ is 21% under measured ones, and DD-PBE0's and HISS's are 8 to 9% over."], "members": [{"member": "cell 1, site 82 (In2GaZn)", "note": "Its own metals are InGaZn.", "r²SCAN": 2.26, "HSE06": 2.5, "DD-PBE0": 2.9, "HISS": 2.91}, {"member": "cell 2, site 93 (InGa2)", "note": "Its own metals are InGa.", "r²SCAN": 1.13, "HSE06": 1.39, "DD-PBE0": 1.77, "HISS": 1.73, "HSE06, relaxed": 1.41}, {"member": "cell 3, site 127 (InGa2Zn)", "note": "Its own metals are InGaZn. A form of it settled lower while its hops were searched.", "r²SCAN": 2.08, "HSE06": 2.24, "DD-PBE0": 2.59, "HISS": 2.42, "HSE06, relaxed": 2.33}, {"member": "cell 4, site 168 (In2Ga)", "r²SCAN": 2.07, "HSE06": 2.39, "DD-PBE0": 2.79, "HISS": 2.82, "HSE06, relaxed": 2.43}, {"member": "cell 5, site 104 (In2Ga2)", "r²SCAN": 1.84, "HSE06": 2.09, "DD-PBE0": 2.48, "HISS": 2.47, "HSE06, relaxed": 2.11}, {"member": "cell 6, site 72 (InGa2)", "r²SCAN": 2.02, "HSE06": 2.31, "DD-PBE0": 2.72, "HISS": 2.78, "HSE06, relaxed": 2.33}, {"member": "cell 7, site 124 (InGa2)", "note": "Its own metals are InGa. A form of it settled lower while its hops were searched.", "r²SCAN": 2.13, "HSE06": 2.39, "DD-PBE0": 2.77, "HISS": 2.73, "HSE06, relaxed": 2.48}, {"member": "cell 8, site 137 (In2Ga2)", "note": "Its own metals are In3Ga.", "r²SCAN": 1.73, "HSE06": 2.12, "DD-PBE0": 2.54, "HISS": 2.68, "HSE06, relaxed": 2.17}], "agreement": {"margin": 0.05, "all methods": {"on_each_member's_sign": {"agree": 8, "disagree": 0}, "on_each_pair's_order": {"agree": 18, "disagree": 4, "too_close_to_tell": 6}}, "HSE06 against r²SCAN": {"on_each_member's_sign": {"agree": 8, "disagree": 0}, "on_each_pair's_order": {"agree": 22, "disagree": 1, "too_close_to_tell": 5}, "mean_difference": 0.271, "mean_absolute_difference_as_percent_of_the_mean_size": 14.2, "mean_absolute_difference_in_changes_between_members_as_percent_of_their_mean_size": 19.9}, "DD-PBE0 against r²SCAN": {"on_each_member's_sign": {"agree": 8, "disagree": 0}, "on_each_pair's_order": {"agree": 20, "disagree": 2, "too_close_to_tell": 6}, "mean_difference": 0.663, "mean_absolute_difference_as_percent_of_the_mean_size": 34.7, "mean_absolute_difference_in_changes_between_members_as_percent_of_their_mean_size": 25.1}, "HISS against r²SCAN": {"on_each_member's_sign": {"agree": 8, "disagree": 0}, "on_each_pair's_order": {"agree": 18, "disagree": 4, "too_close_to_tell": 6}, "mean_difference": 0.66, "mean_absolute_difference_as_percent_of_the_mean_size": 34.6, "mean_absolute_difference_in_changes_between_members_as_percent_of_their_mean_size": 51.9}, "HSE06, relaxed against r²SCAN": {"on_each_member's_sign": {"agree": 7, "disagree": 0}, "on_each_pair's_order": {"agree": 15, "disagree": 1, "too_close_to_tell": 5}, "mean_difference": 0.323, "mean_absolute_difference_as_percent_of_the_mean_size": 17.4, "mean_absolute_difference_in_changes_between_members_as_percent_of_their_mean_size": 20.9}}}, {"quantity": "the formation energy at charge −1, in eV", "methods_and_checks": ["Plane-wave PAW DFT in our DFT code, in periodic amorphous cells of about 72 metal atoms that a learned potential quenched and r²SCAN relaxed. r²SCAN found the structures, and the hybrids are single points there. DD-PBE0 has 1/ε∞ of exact exchange, and HISS is a double range-separated hybrid. Each site is an O that was chosen at random, apart from its cell's others. \"HSE06, relaxed\" is no single point, but has each structure converged again in HSE06. At each charge DFT relaxed starting structures about the site. Where a first round of those gave a form of the wanted sort, with an even number of electrons, a learned potential proposed more. The lowest form of that sort was taken, which needn't be the lowest in the cell. Where hops were searched, it then settled, step by step, into any lower minimum that it reaches with its charge kept, either over less than 0.2 eV or, if that minimum is no hop away, by a way no higher than its lowest hop. The film wasn't annealed about it. At +1 it's the ion Cl⁻ at the chosen O's site, or within 2.5 Å of it. At −1, r²SCAN searched for a form that traps two further electrons on metals, of which one lies within 4.2 Å of that site or of the ion. Where there is none, or the level (+1/−1) lies over the conduction edge, it's a shallow donor as far as this search shows, and any such trap is at most metastable. Its starts had the ion at or beside its site, so that form and level are for an ion that has had no time to diffuse away. Parting into a neutral vacancy and a distant ion is often lower, and is estimated apart, where both were calculated. That adds the vacancy's formation energy to that of the added ion that is its cell's lowest in r²SCAN, with no interaction or barrier. Charge 0 wasn't searched, since all three traps of one electron that we tested gave it to the band in a larger cell. A formation energy has the Fermi level at the same method's conduction edge, counts Cl from ½Cl₂ and O from ½O₂ at rest, and has Kumagai and Oba's correction for a charge's images. A level (q/q′) is the Fermi level at which those charges' lowest forms tie. Unless they say otherwise, levels are counted from the same method's conduction edge in the perfect cell, with its atoms at rest, so a positive one is in the band. The valence edge is that cell's highest filled level, and a level under it means that the holes would rather be in the band. Two charges' forms may lie at different places, and what is calculated from both then includes the energy of that move. A site that has no such form, as one that traps nothing, has no value. At 30 sites of ten such defects in three compositions, r²SCAN's search was repeated with up to twice the starts and other random shakes. Of their 55 forms, 51 kept their energy within 0.05 eV. The other four differed by 0.3 to 0.5 eV (20 to 35% of r²SCAN's mean gap), two each way, so a search can miss a lower form. The two that fell were among the five traps beside F or Cl, so the level (+1/−1) may well be too high, there by 0.15 eV. In cells four times as large, relaxed again in r²SCAN at the lower cutoff and with no new search, 55 formation energies moved by 0.13 eV, and 39 levels by 0.12 (root mean squares; both about 9% of that gap). Those of charged added O, of two holes and of two trapped electrons moved by up to 0.5. At the same structures, 16 r²SCAN levels differed in VASP by 0.04 eV, and 47 formation energies by 0.08 (root mean squares; 3 and 6% of that gap). At 15 sites this defect's formation energy at +1 was higher there, by 0.13 eV (9%) on average, for a reason that we haven't traced. From each method's conduction edge, 27 two-electron levels of added O, and of N, F or Cl in an O's place, lay on average 0.60 eV higher in r²SCAN than in the RPA with G₀W₀'s edge, and 0.42 higher in HSE06 (20 and 14% of G₀W₀'s gap). DD-PBE0's and HISS's differed from the RPA's by 2 and 4% of it (root mean squares). No energy or level of this defect in an amorphous film was compared with a measurement, so those and their trends with composition are unchecked. In crystals, the enthalpies of making ZnCl₂, GaCl₃ and InCl₃ from their metals' oxides and Cl₂, with O₂ given off, were compared with measured ones, at 298 K and with r²SCAN's harmonic modes. HSE06's were 0.06 eV off for each Cl (a root mean square; 25% of these small enthalpies), within our bar of 0.2 eV, r²SCAN's 28%, DD-PBE0's 24% and HISS's 9%. HSE06's changes between metals were off by 12% of the measured changes, within our bar of 50%. None has dispersion, which would lower these open crystals, so errors may cancel there. HSE06's gap of amorphous InGaZnO₄ is 21% under measured ones, and DD-PBE0's and HISS's are 8 to 9% over."], "members": [{"member": "cell 1, site 82 (In2GaZn)", "note": "Its own metals are In3Zn.", "r²SCAN": 3.21, "HSE06": 3.29, "DD-PBE0": 2.92, "HISS": 3.43, "HSE06, relaxed": 3.24}, {"member": "cell 2, site 93 (InGa2)", "note": "Its own metals are InGa. One of its forms is shallow in r²SCAN.", "HSE06": 3.8, "DD-PBE0": 3.41, "HSE06, relaxed": 3.74}, {"member": "cell 3, site 127 (InGa2Zn)", "note": "Its own metals are InGaZn. One of its forms is shallow in r²SCAN.", "HSE06": 3.81, "DD-PBE0": 3.4, "HISS": 3.69, "HSE06, relaxed": 3.8}, {"member": "cell 4, site 168 (In2Ga)", "note": "Its own metals are In3Ga.", "r²SCAN": 2.48, "DD-PBE0": 2.06, "HISS": 2.43, "HSE06, relaxed": 2.42}, {"member": "cell 5, site 104 (In2Ga2)", "note": "One of its forms is shallow in r²SCAN.", "HSE06": 3.69, "DD-PBE0": 3.27, "HISS": 3.55, "HSE06, relaxed": 3.64}, {"member": "cell 6, site 72 (InGa2)", "note": "Its own metals are In.", "r²SCAN": 3.01, "HSE06": 3.0, "DD-PBE0": 2.6, "HISS": 2.92, "HSE06, relaxed": 2.94}, {"member": "cell 7, site 124 (InGa2)", "note": "Its own metals are InZn.", "r²SCAN": 3.5, "HSE06": 3.36, "DD-PBE0": 2.9, "HISS": 3.04, "HSE06, relaxed": 3.32}, {"member": "cell 8, site 137 (In2Ga2)", "note": "Its own metals are In2Ga. One of its forms is shallow in r²SCAN.", "HSE06": 2.28, "DD-PBE0": 1.85, "HISS": 2.13, "HSE06, relaxed": 2.23}]}, {"quantity": "the Fermi level at which the ion at charge +1 would take two electrons and part into a neutral vacancy and a distant ion, from the conduction edge, in eV", "methods_and_checks": ["Plane-wave PAW DFT in our DFT code, in periodic amorphous cells of about 72 metal atoms that a learned potential quenched and r²SCAN relaxed. r²SCAN found the structures, and the hybrids are single points there. DD-PBE0 has 1/ε∞ of exact exchange, and HISS is a double range-separated hybrid. Each site is an O that was chosen at random, apart from its cell's others. \"HSE06, relaxed\" is no single point, but has each structure converged again in HSE06. At each charge DFT relaxed starting structures about the site. Where a first round of those gave a form of the wanted sort, with an even number of electrons, a learned potential proposed more. The lowest form of that sort was taken, which needn't be the lowest in the cell. Where hops were searched, it then settled, step by step, into any lower minimum that it reaches with its charge kept, either over less than 0.2 eV or, if that minimum is no hop away, by a way no higher than its lowest hop. The film wasn't annealed about it. At +1 it's the ion Cl⁻ at the chosen O's site, or within 2.5 Å of it. At −1, r²SCAN searched for a form that traps two further electrons on metals, of which one lies within 4.2 Å of that site or of the ion. Where there is none, or the level (+1/−1) lies over the conduction edge, it's a shallow donor as far as this search shows, and any such trap is at most metastable. Its starts had the ion at or beside its site, so that form and level are for an ion that has had no time to diffuse away. Parting into a neutral vacancy and a distant ion is often lower, and is estimated apart, where both were calculated. That adds the vacancy's formation energy to that of the added ion that is its cell's lowest in r²SCAN, with no interaction or barrier. Charge 0 wasn't searched, since all three traps of one electron that we tested gave it to the band in a larger cell. A formation energy has the Fermi level at the same method's conduction edge, counts Cl from ½Cl₂ and O from ½O₂ at rest, and has Kumagai and Oba's correction for a charge's images. A level (q/q′) is the Fermi level at which those charges' lowest forms tie. Unless they say otherwise, levels are counted from the same method's conduction edge in the perfect cell, with its atoms at rest, so a positive one is in the band. The valence edge is that cell's highest filled level, and a level under it means that the holes would rather be in the band. Two charges' forms may lie at different places, and what is calculated from both then includes the energy of that move. A site that has no such form, as one that traps nothing, has no value. At 30 sites of ten such defects in three compositions, r²SCAN's search was repeated with up to twice the starts and other random shakes. Of their 55 forms, 51 kept their energy within 0.05 eV. The other four differed by 0.3 to 0.5 eV (20 to 35% of r²SCAN's mean gap), two each way, so a search can miss a lower form. The two that fell were among the five traps beside F or Cl, so the level (+1/−1) may well be too high, there by 0.15 eV. In cells four times as large, relaxed again in r²SCAN at the lower cutoff and with no new search, 55 formation energies moved by 0.13 eV, and 39 levels by 0.12 (root mean squares; both about 9% of that gap). Those of charged added O, of two holes and of two trapped electrons moved by up to 0.5. At the same structures, 16 r²SCAN levels differed in VASP by 0.04 eV, and 47 formation energies by 0.08 (root mean squares; 3 and 6% of that gap). At 15 sites this defect's formation energy at +1 was higher there, by 0.13 eV (9%) on average, for a reason that we haven't traced. From each method's conduction edge, 27 two-electron levels of added O, and of N, F or Cl in an O's place, lay on average 0.60 eV higher in r²SCAN than in the RPA with G₀W₀'s edge, and 0.42 higher in HSE06 (20 and 14% of G₀W₀'s gap). DD-PBE0's and HISS's differed from the RPA's by 2 and 4% of it (root mean squares). No energy or level of this defect in an amorphous film was compared with a measurement, so those and their trends with composition are unchecked. In crystals, the enthalpies of making ZnCl₂, GaCl₃ and InCl₃ from their metals' oxides and Cl₂, with O₂ given off, were compared with measured ones, at 298 K and with r²SCAN's harmonic modes. HSE06's were 0.06 eV off for each Cl (a root mean square; 25% of these small enthalpies), within our bar of 0.2 eV, r²SCAN's 28%, DD-PBE0's 24% and HISS's 9%. HSE06's changes between metals were off by 12% of the measured changes, within our bar of 50%. None has dispersion, which would lower these open crystals, so errors may cancel there. HSE06's gap of amorphous InGaZnO₄ is 21% under measured ones, and DD-PBE0's and HISS's are 8 to 9% over."], "members": [{"member": "cell 1, site 82 (In2GaZn)", "r²SCAN": 0.25, "HSE06": 0.17, "DD-PBE0": -0.21, "HISS": 0.03}, {"member": "cell 2, site 93 (InGa2)", "r²SCAN": 0.6, "HSE06": 0.47, "DD-PBE0": 0.07, "HISS": 0.21, "HSE06, relaxed": 0.44}, {"member": "cell 3, site 127 (InGa2Zn)", "note": "A form of it settled lower while its hops were searched.", "r²SCAN": 0.65, "HSE06": 0.51, "DD-PBE0": 0.11, "HISS": 0.27, "HSE06, relaxed": 0.46}, {"member": "cell 4, site 168 (In2Ga)", "r²SCAN": -0.2, "DD-PBE0": -0.77, "HISS": -0.63, "HSE06, relaxed": -0.39}, {"member": "cell 6, site 72 (InGa2)", "r²SCAN": 0.21, "HSE06": -0.04, "DD-PBE0": -0.46, "HISS": -0.41, "HSE06, relaxed": -0.08}, {"member": "cell 7, site 124 (InGa2)", "note": "A form of it settled lower while its hops were searched.", "r²SCAN": 0.16, "HSE06": -0.03, "DD-PBE0": -0.45, "HISS": -0.38, "HSE06, relaxed": -0.08}, {"member": "cell 8, site 137 (In2Ga2)", "r²SCAN": 1.03, "HSE06": 0.82, "DD-PBE0": 0.41, "HISS": 0.52, "HSE06, relaxed": 0.79}]}, {"quantity": "the energy of filling the same site's vacancy from ½Cl₂, from charge 0 to +1, with electrons at the conduction edge, in eV", "methods_and_checks": ["Plane-wave PAW DFT in our DFT code, in periodic amorphous cells of about 72 metal atoms that a learned potential quenched and r²SCAN relaxed. r²SCAN found the structures, and the hybrids are single points there. DD-PBE0 has 1/ε∞ of exact exchange, and HISS is a double range-separated hybrid. Each site is an O that was chosen at random, apart from its cell's others. \"HSE06, relaxed\" is no single point, but has each structure converged again in HSE06. At each charge DFT relaxed starting structures about the site. Where a first round of those gave a form of the wanted sort, with an even number of electrons, a learned potential proposed more. The lowest form of that sort was taken, which needn't be the lowest in the cell. Where hops were searched, it then settled, step by step, into any lower minimum that it reaches with its charge kept, either over less than 0.2 eV or, if that minimum is no hop away, by a way no higher than its lowest hop. The film wasn't annealed about it. At +1 it's the ion Cl⁻ at the chosen O's site, or within 2.5 Å of it. At −1, r²SCAN searched for a form that traps two further electrons on metals, of which one lies within 4.2 Å of that site or of the ion. Where there is none, or the level (+1/−1) lies over the conduction edge, it's a shallow donor as far as this search shows, and any such trap is at most metastable. Its starts had the ion at or beside its site, so that form and level are for an ion that has had no time to diffuse away. Parting into a neutral vacancy and a distant ion is often lower, and is estimated apart, where both were calculated. That adds the vacancy's formation energy to that of the added ion that is its cell's lowest in r²SCAN, with no interaction or barrier. Charge 0 wasn't searched, since all three traps of one electron that we tested gave it to the band in a larger cell. A formation energy has the Fermi level at the same method's conduction edge, counts Cl from ½Cl₂ and O from ½O₂ at rest, and has Kumagai and Oba's correction for a charge's images. A level (q/q′) is the Fermi level at which those charges' lowest forms tie. Unless they say otherwise, levels are counted from the same method's conduction edge in the perfect cell, with its atoms at rest, so a positive one is in the band. The valence edge is that cell's highest filled level, and a level under it means that the holes would rather be in the band. Two charges' forms may lie at different places, and what is calculated from both then includes the energy of that move. A site that has no such form, as one that traps nothing, has no value. At 30 sites of ten such defects in three compositions, r²SCAN's search was repeated with up to twice the starts and other random shakes. Of their 55 forms, 51 kept their energy within 0.05 eV. The other four differed by 0.3 to 0.5 eV (20 to 35% of r²SCAN's mean gap), two each way, so a search can miss a lower form. The two that fell were among the five traps beside F or Cl, so the level (+1/−1) may well be too high, there by 0.15 eV. In cells four times as large, relaxed again in r²SCAN at the lower cutoff and with no new search, 55 formation energies moved by 0.13 eV, and 39 levels by 0.12 (root mean squares; both about 9% of that gap). Those of charged added O, of two holes and of two trapped electrons moved by up to 0.5. At the same structures, 16 r²SCAN levels differed in VASP by 0.04 eV, and 47 formation energies by 0.08 (root mean squares; 3 and 6% of that gap). At 15 sites this defect's formation energy at +1 was higher there, by 0.13 eV (9%) on average, for a reason that we haven't traced. From each method's conduction edge, 27 two-electron levels of added O, and of N, F or Cl in an O's place, lay on average 0.60 eV higher in r²SCAN than in the RPA with G₀W₀'s edge, and 0.42 higher in HSE06 (20 and 14% of G₀W₀'s gap). DD-PBE0's and HISS's differed from the RPA's by 2 and 4% of it (root mean squares). No energy or level of this defect in an amorphous film was compared with a measurement, so those and their trends with composition are unchecked. In crystals, the enthalpies of making ZnCl₂, GaCl₃ and InCl₃ from their metals' oxides and Cl₂, with O₂ given off, were compared with measured ones, at 298 K and with r²SCAN's harmonic modes. HSE06's were 0.06 eV off for each Cl (a root mean square; 25% of these small enthalpies), within our bar of 0.2 eV, r²SCAN's 28%, DD-PBE0's 24% and HISS's 9%. HSE06's changes between metals were off by 12% of the measured changes, within our bar of 50%. None has dispersion, which would lower these open crystals, so errors may cancel there. HSE06's gap of amorphous InGaZnO₄ is 21% under measured ones, and DD-PBE0's and HISS's are 8 to 9% over."], "members": [{"member": "cell 1, site 82 (In2GaZn)", "r²SCAN": -1.17, "HSE06": -0.77, "DD-PBE0": -0.46, "HISS": -0.9}, {"member": "cell 2, site 93 (InGa2)", "r²SCAN": -1.97, "HSE06": -1.5, "DD-PBE0": -1.17, "HISS": -1.49, "HSE06, relaxed": -1.46}, {"member": "cell 3, site 127 (InGa2Zn)", "r²SCAN": -2.31, "HSE06": -1.87, "DD-PBE0": -1.57, "HISS": -2.05, "HSE06, relaxed": -1.79}, {"member": "cell 4, site 168 (In2Ga)", "r²SCAN": -0.77, "HSE06": -0.24, "DD-PBE0": 0.1, "HISS": -0.2, "HSE06, relaxed": -0.2}, {"member": "cell 6, site 72 (InGa2)", "r²SCAN": -2.26, "HSE06": -1.83, "DD-PBE0": -1.5, "HISS": -1.84, "HSE06, relaxed": -1.8}, {"member": "cell 7, site 124 (InGa2)", "r²SCAN": -1.26, "HSE06": -0.83, "DD-PBE0": -0.51, "HISS": -0.9, "HSE06, relaxed": -0.77}, {"member": "cell 8, site 137 (In2Ga2)", "r²SCAN": -2.44, "HSE06": -1.82, "DD-PBE0": -1.46, "HISS": -1.65, "HSE06, relaxed": -1.78}], "agreement": {"margin": 0.05, "all methods": {"on_each_member's_sign": {"agree": 6, "disagree": 1}, "on_each_pair's_order": {"agree": 17, "disagree": 2, "too_close_to_tell": 2}}, "HSE06 against r²SCAN": {"on_each_member's_sign": {"agree": 7, "disagree": 0}, "on_each_pair's_order": {"agree": 18, "disagree": 0, "too_close_to_tell": 3}, "mean_difference": 0.474, "mean_absolute_difference_as_percent_of_the_mean_size": 27.3, "mean_absolute_difference_in_changes_between_members_as_percent_of_their_mean_size": 10.9}, "DD-PBE0 against r²SCAN": {"on_each_member's_sign": {"agree": 6, "disagree": 1}, "on_each_pair's_order": {"agree": 17, "disagree": 1, "too_close_to_tell": 3}, "mean_difference": 0.801, "mean_absolute_difference_as_percent_of_the_mean_size": 46.1, "mean_absolute_difference_in_changes_between_members_as_percent_of_their_mean_size": 13.5}, "HISS against r²SCAN": {"on_each_member's_sign": {"agree": 7, "disagree": 0}, "on_each_pair's_order": {"agree": 17, "disagree": 2, "too_close_to_tell": 2}, "mean_difference": 0.45, "mean_absolute_difference_as_percent_of_the_mean_size": 25.9, "mean_absolute_difference_in_changes_between_members_as_percent_of_their_mean_size": 27.9}, "HSE06, relaxed against r²SCAN": {"on_each_member's_sign": {"agree": 6, "disagree": 0}, "on_each_pair's_order": {"agree": 12, "disagree": 0, "too_close_to_tell": 3}, "mean_difference": 0.535, "mean_absolute_difference_as_percent_of_the_mean_size": 29.2, "mean_absolute_difference_in_changes_between_members_as_percent_of_their_mean_size": 10.6}}}, {"quantity": "the energy of filling the same site's vacancy from ½Cl₂, from charge +2 to +1, with electrons at the conduction edge, in eV", "methods_and_checks": ["Plane-wave PAW DFT in our DFT code, in periodic amorphous cells of about 72 metal atoms that a learned potential quenched and r²SCAN relaxed. r²SCAN found the structures, and the hybrids are single points there. DD-PBE0 has 1/ε∞ of exact exchange, and HISS is a double range-separated hybrid. Each site is an O that was chosen at random, apart from its cell's others. \"HSE06, relaxed\" is no single point, but has each structure converged again in HSE06. At each charge DFT relaxed starting structures about the site. Where a first round of those gave a form of the wanted sort, with an even number of electrons, a learned potential proposed more. The lowest form of that sort was taken, which needn't be the lowest in the cell. Where hops were searched, it then settled, step by step, into any lower minimum that it reaches with its charge kept, either over less than 0.2 eV or, if that minimum is no hop away, by a way no higher than its lowest hop. The film wasn't annealed about it. At +1 it's the ion Cl⁻ at the chosen O's site, or within 2.5 Å of it. At −1, r²SCAN searched for a form that traps two further electrons on metals, of which one lies within 4.2 Å of that site or of the ion. Where there is none, or the level (+1/−1) lies over the conduction edge, it's a shallow donor as far as this search shows, and any such trap is at most metastable. Its starts had the ion at or beside its site, so that form and level are for an ion that has had no time to diffuse away. Parting into a neutral vacancy and a distant ion is often lower, and is estimated apart, where both were calculated. That adds the vacancy's formation energy to that of the added ion that is its cell's lowest in r²SCAN, with no interaction or barrier. Charge 0 wasn't searched, since all three traps of one electron that we tested gave it to the band in a larger cell. A formation energy has the Fermi level at the same method's conduction edge, counts Cl from ½Cl₂ and O from ½O₂ at rest, and has Kumagai and Oba's correction for a charge's images. A level (q/q′) is the Fermi level at which those charges' lowest forms tie. Unless they say otherwise, levels are counted from the same method's conduction edge in the perfect cell, with its atoms at rest, so a positive one is in the band. The valence edge is that cell's highest filled level, and a level under it means that the holes would rather be in the band. Two charges' forms may lie at different places, and what is calculated from both then includes the energy of that move. A site that has no such form, as one that traps nothing, has no value. At 30 sites of ten such defects in three compositions, r²SCAN's search was repeated with up to twice the starts and other random shakes. Of their 55 forms, 51 kept their energy within 0.05 eV. The other four differed by 0.3 to 0.5 eV (20 to 35% of r²SCAN's mean gap), two each way, so a search can miss a lower form. The two that fell were among the five traps beside F or Cl, so the level (+1/−1) may well be too high, there by 0.15 eV. In cells four times as large, relaxed again in r²SCAN at the lower cutoff and with no new search, 55 formation energies moved by 0.13 eV, and 39 levels by 0.12 (root mean squares; both about 9% of that gap). Those of charged added O, of two holes and of two trapped electrons moved by up to 0.5. At the same structures, 16 r²SCAN levels differed in VASP by 0.04 eV, and 47 formation energies by 0.08 (root mean squares; 3 and 6% of that gap). At 15 sites this defect's formation energy at +1 was higher there, by 0.13 eV (9%) on average, for a reason that we haven't traced. From each method's conduction edge, 27 two-electron levels of added O, and of N, F or Cl in an O's place, lay on average 0.60 eV higher in r²SCAN than in the RPA with G₀W₀'s edge, and 0.42 higher in HSE06 (20 and 14% of G₀W₀'s gap). DD-PBE0's and HISS's differed from the RPA's by 2 and 4% of it (root mean squares). No energy or level of this defect in an amorphous film was compared with a measurement, so those and their trends with composition are unchecked. In crystals, the enthalpies of making ZnCl₂, GaCl₃ and InCl₃ from their metals' oxides and Cl₂, with O₂ given off, were compared with measured ones, at 298 K and with r²SCAN's harmonic modes. HSE06's were 0.06 eV off for each Cl (a root mean square; 25% of these small enthalpies), within our bar of 0.2 eV, r²SCAN's 28%, DD-PBE0's 24% and HISS's 9%. HSE06's changes between metals were off by 12% of the measured changes, within our bar of 50%. None has dispersion, which would lower these open crystals, so errors may cancel there. HSE06's gap of amorphous InGaZnO₄ is 21% under measured ones, and DD-PBE0's and HISS's are 8 to 9% over."], "members": [{"member": "cell 1, site 82 (In2GaZn)", "r²SCAN": -0.08, "HSE06": -0.1, "DD-PBE0": -0.64, "HISS": -0.82}, {"member": "cell 2, site 93 (InGa2)", "r²SCAN": -1.25, "HSE06": -1.18, "DD-PBE0": -1.68, "HISS": -1.77, "HSE06, relaxed": -1.21}, {"member": "cell 3, site 127 (InGa2Zn)", "r²SCAN": -1.47, "HSE06": -1.42, "DD-PBE0": -1.92, "HISS": -2.07, "HSE06, relaxed": -1.48}, {"member": "cell 4, site 168 (In2Ga)", "r²SCAN": -2.23, "HSE06": -2.14, "DD-PBE0": -2.63, "HISS": -2.66, "HSE06, relaxed": -2.14}, {"member": "cell 6, site 72 (InGa2)", "r²SCAN": -2.35, "HSE06": -2.26, "DD-PBE0": -2.76, "HISS": -2.86, "HSE06, relaxed": -2.3}, {"member": "cell 7, site 124 (InGa2)", "r²SCAN": -2.35, "HSE06": -2.42, "DD-PBE0": -2.99, "HISS": -3.42}, {"member": "cell 8, site 137 (In2Ga2)", "r²SCAN": -1.99, "HSE06": -1.77, "DD-PBE0": -2.23, "HISS": -2.22, "HSE06, relaxed": -1.83}]}, {"quantity": "the barrier of the lowest hop found at charge +1 (Cl moves to another place), in eV", "methods_and_checks": ["Plane-wave PAW DFT in our DFT code, in periodic amorphous cells of about 72 metal atoms that a learned potential quenched and r²SCAN relaxed. r²SCAN found the structures, and the hybrids are single points there. DD-PBE0 has 1/ε∞ of exact exchange, and HISS is a double range-separated hybrid. Each site is an O that was chosen at random, apart from its cell's others. \"HSE06, relaxed\" is no single point, but has each structure converged again in HSE06. At each charge DFT relaxed starting structures about the site. Where a first round of those gave a form of the wanted sort, with an even number of electrons, a learned potential proposed more. The lowest form of that sort was taken, which needn't be the lowest in the cell. Where hops were searched, it then settled, step by step, into any lower minimum that it reaches with its charge kept, either over less than 0.2 eV or, if that minimum is no hop away, by a way no higher than its lowest hop. The film wasn't annealed about it. At +1 it's the ion Cl⁻ at the chosen O's site, or within 2.5 Å of it. At −1, r²SCAN searched for a form that traps two further electrons on metals, of which one lies within 4.2 Å of that site or of the ion. Where there is none, or the level (+1/−1) lies over the conduction edge, it's a shallow donor as far as this search shows, and any such trap is at most metastable. Its starts had the ion at or beside its site, so that form and level are for an ion that has had no time to diffuse away. Parting into a neutral vacancy and a distant ion is often lower, and is estimated apart, where both were calculated. That adds the vacancy's formation energy to that of the added ion that is its cell's lowest in r²SCAN, with no interaction or barrier. Charge 0 wasn't searched, since all three traps of one electron that we tested gave it to the band in a larger cell. A hop moves the defect by over 1.5 Å, or changes which anions are bonded to each other. It keeps its charge all the way, and in r²SCAN has a barrier back of at least 0.15 eV. Ways on which the charge leaves for a band weren't aimed at, and don't count. A move of under 2.5 Å counts only if the ion both loses a metal and gains one. Changing places with an O was hardly searched. A hop may only cross the void that it's in, and leaving that can take several times as much, so the lowest doesn't show how mobile it is. Its hops were aimed at places between the film's atoms. Most leave its own site vacant, though an O may move in. Those by way of a second vacancy, which may be far lower, weren't searched. A hop's barrier is r²SCAN's highest saddle over the start, with no zero-point energy or correction for images. Where it has several, those within 0.1 eV of that one were tested too, and some lower ones, as where its prefactor is large. Its rate adds the waiting time over any of them that lengthens the wait by a quarter or more in some method. An untested one may still be the slowest. A rate is along that one way, and counts no time in any minimum but the start. A hop's end may fall further. A single hop may be undone, so these aren't the activation energies of diffusion. A hop is a site's lowest of its sort in r²SCAN, even where the defect would sooner ionise. A site has no value where none of that sort was converged, and may have none where its search suggests a lower one, so those that have one needn't be typical. Nor has it one in a method in which the hop is shallow, with a filled level at its start or a counted saddle over the conduction edge or within 0.3 eV of it. Of a site's hops that end with the same sort of bonds among anions, only the lowest counts, and none does where a lower way was left unjoined. At 14 sites of seven such defects in two compositions, r²SCAN's search was repeated with about twice the starts and paths. Two, of F and Cl in an O's place, found lower starts and hadn't ended. Of the others' 14 lowest barriers, eight stayed within 0.05 eV, and six fell, by 3 to 23%, so a lower hop is often missed. Converged again in cells four times as large, in r²SCAN at the lower cutoff, 13 barriers moved by 0.06 eV (root mean square; 4% of their mean), and one of them by about 20%. Another, which moves 26 atoms, didn't converge there. At the same structures, 94 r²SCAN barriers, none of them O₂'s, differed in VASP by 0.05 eV (root mean square; 4% of their mean), and the oxide ion's by 9%. Against the RPA at the same structures, 131 barriers of F, Cl, N₂ and the oxide ion differed by 8% in r²SCAN, 4% in HSE06, 5% in DD-PBE0 and 14% in HISS (root mean squares, over their mean of 1.3 eV). These defects' prefactors weren't tested, and nor was the harmonic approximation. We know of no measured barrier or rate that is surely this defect's, so these values are unchecked."], "members": [{"member": "cell 1, site 82 (In2GaZn)", "note": "Its own metals are InGaZn.", "r²SCAN": 1.58, "HSE06": 1.7, "DD-PBE0": 1.75, "HISS": 1.98}, {"member": "cell 2, site 93 (InGa2)", "note": "Its own metals are InGa.", "r²SCAN": 1.11, "HSE06": 1.15, "DD-PBE0": 1.18, "HISS": 1.28, "HSE06, relaxed": 1.15}, {"member": "cell 3, site 127 (InGa2Zn)", "note": "Its own metals are InGaZn. It starts from a lower form than the first search's, into which it settled.", "r²SCAN": 0.71, "HSE06": 0.76, "DD-PBE0": 0.78, "HISS": 0.84, "HSE06, relaxed": 0.76}, {"member": "cell 6, site 72 (InGa2)", "r²SCAN": 1.25, "HSE06": 1.14, "DD-PBE0": 1.14, "HISS": 1.09, "HSE06, relaxed": 1.13}, {"member": "cell 7, site 124 (InGa2)", "note": "Its own metals are InGa. It starts from a lower form than the first search's, into which it settled.", "r²SCAN": 1.4, "HSE06": 1.65, "DD-PBE0": 1.74, "HISS": 2.08, "HSE06, relaxed": 1.63}, {"member": "cell 8, site 137 (In2Ga2)", "note": "Its own metals are In3Ga.", "r²SCAN": 1.59, "HSE06": 1.61, "DD-PBE0": 1.61, "HISS": 1.65, "HSE06, relaxed": 1.63}], "agreement": {"margin": 0.05, "all methods": {"on_each_member's_sign": {"agree": 6, "disagree": 0}, "on_each_pair's_order": {"agree": 11, "disagree": 3, "too_close_to_tell": 1}}, "HSE06 against r²SCAN": {"on_each_member's_sign": {"agree": 6, "disagree": 0}, "on_each_pair's_order": {"agree": 11, "disagree": 0, "too_close_to_tell": 4}, "mean_difference": 0.0617, "mean_absolute_difference_as_percent_of_the_mean_size": 7.7, "mean_absolute_difference_in_changes_between_members_as_percent_of_their_mean_size": 35.4}, "DD-PBE0 against r²SCAN": {"on_each_member's_sign": {"agree": 6, "disagree": 0}, "on_each_pair's_order": {"agree": 11, "disagree": 1, "too_close_to_tell": 3}, "mean_difference": 0.0933, "mean_absolute_difference_as_percent_of_the_mean_size": 10.2, "mean_absolute_difference_in_changes_between_members_as_percent_of_their_mean_size": 45.3}, "HISS against r²SCAN": {"on_each_member's_sign": {"agree": 6, "disagree": 0}, "on_each_pair's_order": {"agree": 11, "disagree": 3, "too_close_to_tell": 1}, "mean_difference": 0.213, "mean_absolute_difference_as_percent_of_the_mean_size": 20.9, "mean_absolute_difference_in_changes_between_members_as_percent_of_their_mean_size": 88.3}, "HSE06, relaxed against r²SCAN": {"on_each_member's_sign": {"agree": 5, "disagree": 0}, "on_each_pair's_order": {"agree": 8, "disagree": 0, "too_close_to_tell": 2}, "mean_difference": 0.048, "mean_absolute_difference_as_percent_of_the_mean_size": 7.9, "mean_absolute_difference_in_changes_between_members_as_percent_of_their_mean_size": 34.6}}}, {"quantity": "the barrier of the lowest hop found at charge +1 (Cl changes places with an O), in eV", "methods_and_checks": ["Plane-wave PAW DFT in our DFT code, in periodic amorphous cells of about 72 metal atoms that a learned potential quenched and r²SCAN relaxed. r²SCAN found the structures, and the hybrids are single points there. DD-PBE0 has 1/ε∞ of exact exchange, and HISS is a double range-separated hybrid. Each site is an O that was chosen at random, apart from its cell's others. \"HSE06, relaxed\" is no single point, but has each structure converged again in HSE06. At each charge DFT relaxed starting structures about the site. Where a first round of those gave a form of the wanted sort, with an even number of electrons, a learned potential proposed more. The lowest form of that sort was taken, which needn't be the lowest in the cell. Where hops were searched, it then settled, step by step, into any lower minimum that it reaches with its charge kept, either over less than 0.2 eV or, if that minimum is no hop away, by a way no higher than its lowest hop. The film wasn't annealed about it. At +1 it's the ion Cl⁻ at the chosen O's site, or within 2.5 Å of it. At −1, r²SCAN searched for a form that traps two further electrons on metals, of which one lies within 4.2 Å of that site or of the ion. Where there is none, or the level (+1/−1) lies over the conduction edge, it's a shallow donor as far as this search shows, and any such trap is at most metastable. Its starts had the ion at or beside its site, so that form and level are for an ion that has had no time to diffuse away. Parting into a neutral vacancy and a distant ion is often lower, and is estimated apart, where both were calculated. That adds the vacancy's formation energy to that of the added ion that is its cell's lowest in r²SCAN, with no interaction or barrier. Charge 0 wasn't searched, since all three traps of one electron that we tested gave it to the band in a larger cell. A hop moves the defect by over 1.5 Å, or changes which anions are bonded to each other. It keeps its charge all the way, and in r²SCAN has a barrier back of at least 0.15 eV. Ways on which the charge leaves for a band weren't aimed at, and don't count. A move of under 2.5 Å counts only if the ion both loses a metal and gains one. Changing places with an O was hardly searched. A hop may only cross the void that it's in, and leaving that can take several times as much, so the lowest doesn't show how mobile it is. Its hops were aimed at places between the film's atoms. Most leave its own site vacant, though an O may move in. Those by way of a second vacancy, which may be far lower, weren't searched. A hop's barrier is r²SCAN's highest saddle over the start, with no zero-point energy or correction for images. Where it has several, those within 0.1 eV of that one were tested too, and some lower ones, as where its prefactor is large. Its rate adds the waiting time over any of them that lengthens the wait by a quarter or more in some method. An untested one may still be the slowest. A rate is along that one way, and counts no time in any minimum but the start. A hop's end may fall further. A single hop may be undone, so these aren't the activation energies of diffusion. A hop is a site's lowest of its sort in r²SCAN, even where the defect would sooner ionise. A site has no value where none of that sort was converged, and may have none where its search suggests a lower one, so those that have one needn't be typical. Nor has it one in a method in which the hop is shallow, with a filled level at its start or a counted saddle over the conduction edge or within 0.3 eV of it. Of a site's hops that end with the same sort of bonds among anions, only the lowest counts, and none does where a lower way was left unjoined. At 14 sites of seven such defects in two compositions, r²SCAN's search was repeated with about twice the starts and paths. Two, of F and Cl in an O's place, found lower starts and hadn't ended. Of the others' 14 lowest barriers, eight stayed within 0.05 eV, and six fell, by 3 to 23%, so a lower hop is often missed. Converged again in cells four times as large, in r²SCAN at the lower cutoff, 13 barriers moved by 0.06 eV (root mean square; 4% of their mean), and one of them by about 20%. Another, which moves 26 atoms, didn't converge there. At the same structures, 94 r²SCAN barriers, none of them O₂'s, differed in VASP by 0.05 eV (root mean square; 4% of their mean), and the oxide ion's by 9%. Against the RPA at the same structures, 131 barriers of F, Cl, N₂ and the oxide ion differed by 8% in r²SCAN, 4% in HSE06, 5% in DD-PBE0 and 14% in HISS (root mean squares, over their mean of 1.3 eV). These defects' prefactors weren't tested, and nor was the harmonic approximation. We know of no measured barrier or rate that is surely this defect's, so these values are unchecked."], "members": [{"member": "cell 4, site 168 (In2Ga)", "r²SCAN": 1.68, "HSE06": 1.88, "DD-PBE0": 1.93, "HISS": 2.12, "HSE06, relaxed": 1.88}, {"member": "cell 5, site 104 (In2Ga2)", "r²SCAN": 2.83, "HSE06": 2.92, "DD-PBE0": 2.96, "HISS": 3.11, "HSE06, relaxed": 2.92}], "agreement": {"margin": 0.05, "all methods": {"on_each_member's_sign": {"agree": 2, "disagree": 0}, "on_each_pair's_order": {"agree": 1, "disagree": 0}}, "HSE06 against r²SCAN": {"on_each_member's_sign": {"agree": 2, "disagree": 0}, "on_each_pair's_order": {"agree": 1, "disagree": 0}, "mean_difference": 0.145, "mean_absolute_difference_as_percent_of_the_mean_size": 6.4, "mean_absolute_difference_in_changes_between_members_as_percent_of_their_mean_size": 9.6}, "DD-PBE0 against r²SCAN": {"on_each_member's_sign": {"agree": 2, "disagree": 0}, "on_each_pair's_order": {"agree": 1, "disagree": 0}, "mean_difference": 0.19, "mean_absolute_difference_as_percent_of_the_mean_size": 8.4, "mean_absolute_difference_in_changes_between_members_as_percent_of_their_mean_size": 10.4}, "HISS against r²SCAN": {"on_each_member's_sign": {"agree": 2, "disagree": 0}, "on_each_pair's_order": {"agree": 1, "disagree": 0}, "mean_absolute_difference_as_percent_of_the_mean_size": 16.0, "mean_absolute_difference_in_changes_between_members_as_percent_of_their_mean_size": 13.9}, "HSE06, relaxed against r²SCAN": {"on_each_member's_sign": {"agree": 2, "disagree": 0}, "on_each_pair's_order": {"agree": 1, "disagree": 0}, "mean_difference": 0.145, "mean_absolute_difference_as_percent_of_the_mean_size": 6.4, "mean_absolute_difference_in_changes_between_members_as_percent_of_their_mean_size": 9.6}}}]}